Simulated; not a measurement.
{"material": "amorphous Ti₀.₆Sc₀.₄O₁.₈ on monolayer WS₂", "family": "amorphous insulators on monolayer channels", "design": {"channel": "WS2", "host": "Ti", "guest": "Sc", "share": 0.4, "nitrogen": 0}, "what": "one periodic stack of amorphous Ti₀.₆Sc₀.₄O₁.₈ and monolayer WS₂, with two interfaces", "formula": "Sc16Ti24W12H8O76S24", "method": "A stack is periodic, with one perfect trigonal prismatic sheet of 12 formula units between the two faces of a film of the insulator. The film was melted and quenched alone by the learned potential PET-MAD, with every mass set to 25 u, and four hydrogens on each face, which extra anions balance (two H₂O in an oxide). Restraints kept it within 21 Å, the anions apart, and each hydrogen on an anion near its face. That potential, with D3's dispersion, laid the sheet on the film and set the stack's height. Then r²SCAN+rVV10 relaxed its atoms for up to about eight steps at Γ, and r²SCAN at one other k-point lined up the sheet and the film's middle by the potentials at their atoms. The insulator's edges are medians over 6 cells of the glass alone, which PET-MAD quenched and r²SCAN relaxed. They are from PBE0 with 1/ε∞ of exact exchange, in one snapshot of PET-MAD's zero-point and 300 K vibrations. The sheet is cut from the 2H crystal, as r²SCAN+rVV10 relaxes that. Its edges are the free sheet's in HSE06, each moved as spin–orbit coupling moves r²SCAN's. The code is our DFT code, but for the crystal, the spin–orbit shifts and the glass's ε∞, which are VASP's.", "check_against_measurements": {"summary": "This method failed its check, against 20 barriers for holes by photoemission on MoS₂ and WS₂ of one or more layers. A change of insulator was 1.31 eV off (root mean square), where 0.5 was allowed and predicting no change gives 1.28. The values were 1.0 eV off, and the worst, one each of TiO₂ and ZnO, 2.5 eV. Three changes of channel on silica were 0.95 eV off, against 0.57. Six conduction edges by internal photoemission were from 0.4 eV too low to 1.4 eV too high. These figures are from before hydrogen was tethered to the anions in the melt. The channel's gap, which the barrier for electrons subtracts, is unchecked, as are the density, the permittivity and the bonds.", "properties": {}}, "caveats": ["The barriers rest on the dipoles of the film's faces, which the potential and the assumed amount of hydrogen set, and the standard errors leave that out. The potential feels no long-range field, and nothing keeps a film unpolarised. So a stack's barriers are for the film's middle, between faces whose own can differ by 2 eV. An insulator that is grown on a sheet may meet it quite differently, and its screening of the sheet's gap isn't included.", "A stack has a gap if r²SCAN gives it over 0.3 eV at its one k-point. The others are averaged in, and the mean is unsound if they are the majority.", "By our own rule, a cell is partly crystallised if its cations' strongest Bragg peak is over half a perfect crystal's. Glassy ones have 0.15 to 0.4 of it, and some lie between.", "The hybrid's gaps of these glasses can miss those of real films by about 2 eV either way. Silica's is 9.9 eV against a measured 8.9 (Afanas'ev and Stesmans, 2000).", "The quick quench leaves defects in some films, such as molecules of water, or silicon with under four anions."], "this_stack": {"electron_barrier_ev": 0.847, "hole_barrier_ev": 2.011, "r2scan_gap_at_one_k_point_ev": 2.165}, "mean_of_all_stacks": {"electron_barrier_ev": 0.622, "hole_barrier_ev": 2.236, "percent_with_a_gap": 100.0}, "partly_crystallised": false, "strongest_bragg_peak_of_the_cations": 0.35, "closest_pair_across_without_hydrogen": {"atoms": "S–O", "angstrom": 2.82}, "hydrogens_on_no_anion": 0, "oxygens_with_two_or_more_hydrogens": 1, "quench_ps": 14.7, "structure_from_learned_potential": {"lattice_angstrom": [[10.97, 0.0, 0.0], [-5.485, 9.5, 0.0], [0.0, 0.0, 24.38]], "sites_fractional": [["W", 0.2018, 0.6856, 0.0682], ["S", 0.8688, 0.3519, 0.0041], ["S", 0.8673, 0.3523, 0.1324], ["W", 0.3691, 0.0191, 0.0676], ["S", 0.0358, 0.6851, 0.0036], ["S", 0.0349, 0.6866, 0.132], ["W", 0.2016, 0.1854, 0.0685], ["S", 0.8698, 0.8536, 0.0028], ["S", 0.8715, 0.8529, 0.1293], ["W", 0.3677, 0.5187, 0.0684], ["S", 0.0359, 0.1869, 0.0042], ["S", 0.0346, 0.1848, 0.1325], ["W", 0.5355, 0.854, 0.0673], ["S", 0.2018, 0.5187, 0.0044], ["S", 0.2027, 0.5199, 0.1328], ["W", 0.5358, 0.3527, 0.0682], ["S", 0.2033, 0.0204, 0.0037], ["S", 0.2032, 0.0185, 0.1321], ["W", 0.7031, 0.6862, 0.0667], ["S", 0.3687, 0.3525, 0.0046], ["S", 0.369, 0.3521, 0.132], ["W", 0.8694, 0.0199, 0.0674], ["S", 0.5341, 0.6853, 0.0037], ["S", 0.537, 0.6883, 0.1301], ["W", 0.7023, 0.1857, 0.0678], ["S", 0.3683, 0.8524, 0.0036], ["S", 0.3695, 0.8536, 0.1317], ["W", 0.8687, 0.519, 0.0678], ["S", 0.5357, 0.1866, 0.0042], ["S", 0.5354, 0.1852, 0.1317], ["W", 0.0372, 0.8527, 0.067], ["S", 0.7016, 0.518, 0.0034], ["S", 0.7024, 0.5216, 0.1312], ["W", 0.0353, 0.3526, 0.0687], ["S", 0.7025, 0.0199, 0.0035], ["S", 0.7023, 0.019, 0.1317], ["O", 0.2696, 0.0543, 0.5968], ["Sc", 0.134, 0.0927, 0.6587], ["O", 0.4421, 0.8916, 0.5866], ["O", 0.2839, 0.4225, 0.4589], ["Ti", 0.0821, 0.139, 0.3127], ["O", 0.9989, 0.4717, 0.6878], ["O", 0.8261, 0.9661, 0.5129], ["Ti", 0.039, 0.0831, 0.5094], ["O", 0.7204, 0.4534, 0.3811], ["Ti", 0.1562, 0.6504, 0.6802], ["O", 0.5338, 0.3297, 0.4943], ["O", 0.6358, 0.5269, 0.5718], ["Sc", 0.9254, 0.283, 0.64], ["O", 0.4876, 0.4362, 0.3314], ["O", 0.5768, 0.3131, 0.7163], ["Ti", 0.6012, 0.1681, 0.7465], ["O", 0.7437, 0.2427, 0.6753], ["O", 0.0469, 0.5489, 0.2856], ["Sc", 0.4799, 0.5016, 0.5098], ["O", 0.2195, 0.7643, 0.7415], ["O", 0.6727, 0.0951, 0.2851], ["O", 0.0963, 0.7694, 0.5076], ["O", 0.9057, 0.6541, 0.7521], ["O", 0.4859, 0.5478, 0.6562], ["Ti", 0.9223, 0.7425, 0.4806], ["O", 0.3668, 0.0402, 0.4962], ["Sc", 0.2096, 0.0405, 0.4236], ["O", 0.1658, 0.6137, 0.3801], ["Ti", 0.4307, 0.3729, 0.2637], ["O", 0.7696, 0.7409, 0.4213], ["O", 0.8696, 0.828, 0.6503], ["O", 0.7593, 0.3362, 0.7845], ["O", 0.5954, 0.0926, 0.8912], ["O", 0.9075, 0.9322, 0.7539], ["O", 0.4466, 0.5324, 0.2345], ["O", 0.3703, 0.3462, 0.5696], ["O", 0.5602, 0.7101, 0.4816], ["O", 0.7299, 0.5697, 0.6776], ["O", 0.8998, 0.7007, 0.3058], ["O", 0.8458, 0.5027, 0.5959], ["O", 0.4844, 0.9228, 0.3596], ["Sc", 0.4597, 0.9713, 0.4402], ["O", 0.4451, 0.0728, 0.7899], ["Ti", 0.5632, 0.7122, 0.256], ["O", 0.2815, 0.2855, 0.6682], ["O", 0.5237, 0.4917, 0.4248], ["Ti", 0.7076, 0.3984, 0.5438], ["O", 0.8873, 0.9954, 0.324], ["Ti", 0.821, 0.7619, 0.7218], ["O", 0.6111, 0.7808, 0.5872], ["O", 0.6116, 0.1761, 0.4189], ["Sc", 0.8178, 0.1414, 0.347], ["O", 0.4796, 0.815, 0.2525], ["O", 0.0359, 0.9666, 0.2473], ["O", 0.5601, 0.2459, 0.5888], ["O", 0.9859, 0.6704, 0.4148], ["Sc", 0.522, 0.7393, 0.6664], ["Sc", 0.8037, 0.4468, 0.7109], ["O", 0.0128, 0.9395, 0.4566], ["O", 0.3831, 0.2192, 0.395], ["O", 0.7749, 0.0321, 0.4155], ["Sc", 0.2916, 0.4482, 0.6247], ["O", 0.2582, 0.4484, 0.3426], ["O", 0.013, 0.2359, 0.4922], ["Sc", 0.1046, 0.7467, 0.3421], ["Sc", 0.5079, 0.3812, 0.6526], ["O", 0.0106, 0.2553, 0.3004], ["Ti", 0.1523, 0.424, 0.5128], ["O", 0.1466, 0.192, 0.3824], ["Ti", 0.8021, 0.6439, 0.6064], ["O", 0.4701, 0.0278, 0.6912], ["Ti", 0.7179, 0.8673, 0.4548], ["O", 0.7961, 0.5472, 0.4874], ["O", 0.2466, 0.875, 0.4075], ["O", 0.576, 0.3578, 0.2366], ["O", 0.0974, 0.3834, 0.5861], ["O", 0.1387, 0.7477, 0.6261], ["O", 0.3043, 0.6272, 0.6638], ["O", 0.7137, 0.0768, 0.7663], ["O", 0.874, 0.7734, 0.5479], ["Sc", 0.7883, 0.1395, 0.496], ["O", 0.7401, 0.8145, 0.2259], ["Ti", 0.5603, 0.3059, 0.4204], ["O", 0.1454, 0.9744, 0.3382], ["Ti", 0.2292, 0.0051, 0.2713], ["Ti", 0.4814, 0.7765, 0.5388], ["Ti", 0.3143, 0.9579, 0.737], ["O", 0.3452, 0.5722, 0.5479], ["O", 0.0729, 0.514, 0.4806], ["Sc", 0.2543, 0.8753, 0.5653], ["O", 0.2438, 0.8442, 0.2784], ["Ti", 0.0913, 0.4493, 0.3389], ["O", 0.4222, 0.0967, 0.2733], ["Ti", 0.4615, 0.9495, 0.2921], ["Sc", 0.8802, 0.46, 0.4352], ["O", 0.6725, 0.956, 0.6626], ["Ti", 0.172, 0.7071, 0.4518], ["Ti", 0.3745, 0.1842, 0.5445], ["O", 0.9423, 0.124, 0.6759], ["O", 0.0319, 0.069, 0.5823], ["O", 0.1924, 0.0049, 0.7156], ["O", 0.786, 0.136, 0.5806], ["Ti", 0.7874, 0.9981, 0.7258], ["Ti", 0.3239, 0.3711, 0.392], ["O", 0.2514, 0.2083, 0.2698], ["O", 0.3349, 0.7743, 0.4878], ["O", 0.7898, 0.3202, 0.5005], ["Sc", 0.598, 0.0839, 0.624], ["O", 0.2252, 0.1633, 0.4933], ["O", 0.6589, 0.7744, 0.7296], ["Ti", 0.8659, 0.8519, 0.2798], ["O", 0.9273, 0.3439, 0.3798], ["O", 0.596, 0.9507, 0.491], ["O", 0.6566, 0.7127, 0.3199], ["Sc", 0.8145, 0.9571, 0.6013], ["Ti", 0.6628, 0.5873, 0.3744], ["H", 0.5591, 0.2647, 0.2474], ["H", 0.8667, 0.6169, 0.2836], ["H", 0.706, 0.1274, 0.2484], ["H", 0.093, 0.5749, 0.2503], ["H", 0.9861, 0.6963, 0.7761], ["H", 0.5445, 0.0633, 0.8568], ["H", 0.8215, 0.3092, 0.8014], ["H", 0.5892, 0.1741, 0.901]]}, "structure_after_r2scan": {"lattice_angstrom": [[10.97, 0.0, 0.0], [-5.485, 9.5, 0.0], [0.0, 0.0, 24.38]], "sites_fractional": [["W", 0.2392, 0.6934, 0.0655], ["S", 0.9058, 0.3603, 0.0013], ["S", 0.9054, 0.36, 0.1301], ["W", 0.406, 0.0272, 0.0654], ["S", 0.0722, 0.6927, 0.0011], ["S", 0.0725, 0.6934, 0.13], ["W", 0.2384, 0.1925, 0.0659], ["S", 0.9061, 0.8603, 0.0007], ["S", 0.9071, 0.8599, 0.1288], ["W", 0.4043, 0.5259, 0.0656], ["S", 0.0724, 0.1934, 0.0014], ["S", 0.0716, 0.1929, 0.1303], ["W", 0.5722, 0.8613, 0.065], ["S", 0.2385, 0.5263, 0.0012], ["S", 0.2385, 0.5268, 0.1303], ["W", 0.5726, 0.3603, 0.0661], ["S", 0.2393, 0.0271, 0.0011], ["S", 0.2393, 0.0259, 0.1304], ["W", 0.7395, 0.6936, 0.0652], ["S", 0.4053, 0.3593, 0.0016], ["S", 0.4046, 0.3586, 0.1298], ["W", 0.9056, 0.0265, 0.0655], ["S", 0.5715, 0.6931, 0.0011], ["S", 0.5712, 0.694, 0.1284], ["W", 0.739, 0.1934, 0.0654], ["S", 0.4053, 0.8605, 0.0007], ["S", 0.4057, 0.861, 0.1296], ["W", 0.9053, 0.5268, 0.0657], ["S", 0.5727, 0.1946, 0.0014], ["S", 0.5727, 0.193, 0.1301], ["W", 0.0729, 0.8599, 0.0652], ["S", 0.7387, 0.5262, 0.0012], ["S", 0.7394, 0.5281, 0.1303], ["W", 0.0723, 0.36, 0.0658], ["S", 0.7395, 0.0273, 0.0009], ["S", 0.7388, 0.027, 0.1299], ["O", 0.2567, 0.0522, 0.5978], ["Sc", 0.1176, 0.0902, 0.6594], ["O", 0.4301, 0.8907, 0.5879], ["O", 0.2703, 0.4183, 0.461], ["Ti", 0.0785, 0.1409, 0.3122], ["O", 0.9807, 0.4692, 0.6889], ["O", 0.8125, 0.9655, 0.514], ["Ti", 0.025, 0.0812, 0.5099], ["O", 0.7069, 0.4522, 0.3814], ["Ti", 0.1402, 0.6464, 0.6816], ["O", 0.5193, 0.3282, 0.4953], ["O", 0.6225, 0.5237, 0.572], ["Sc", 0.9097, 0.2809, 0.6413], ["O", 0.476, 0.4388, 0.3324], ["O", 0.5606, 0.3071, 0.7173], ["Ti", 0.58, 0.161, 0.7489], ["O", 0.7283, 0.2379, 0.6779], ["O", 0.042, 0.5516, 0.2861], ["Sc", 0.4668, 0.5003, 0.5107], ["O", 0.2003, 0.7584, 0.7431], ["O", 0.6681, 0.0907, 0.2858], ["O", 0.0817, 0.7697, 0.5084], ["O", 0.8869, 0.65, 0.7551], ["O", 0.4728, 0.5454, 0.6565], ["Ti", 0.9065, 0.7403, 0.4804], ["O", 0.3531, 0.0384, 0.497], ["Sc", 0.1975, 0.0382, 0.425], ["O", 0.1476, 0.608, 0.3826], ["Ti", 0.4317, 0.3745, 0.2641], ["O", 0.7553, 0.7404, 0.4218], ["O", 0.8549, 0.8247, 0.651], ["O", 0.7379, 0.3266, 0.7876], ["O", 0.6261, 0.0986, 0.8874], ["O", 0.8937, 0.9313, 0.7539], ["O", 0.4479, 0.5313, 0.2324], ["O", 0.3579, 0.3445, 0.5707], ["O", 0.5468, 0.7087, 0.483], ["O", 0.716, 0.564, 0.6779], ["O", 0.905, 0.7059, 0.3027], ["O", 0.8345, 0.5023, 0.5945], ["O", 0.4741, 0.9171, 0.3606], ["Sc", 0.4464, 0.9672, 0.4408], ["O", 0.4208, 0.0678, 0.7908], ["Ti", 0.5659, 0.713, 0.2526], ["O", 0.2674, 0.2822, 0.6688], ["O", 0.5107, 0.4934, 0.4257], ["Ti", 0.6949, 0.3971, 0.5438], ["O", 0.8856, 0.995, 0.3245], ["Ti", 0.8079, 0.761, 0.7229], ["O", 0.5973, 0.7777, 0.5883], ["O", 0.5937, 0.171, 0.42], ["Sc", 0.8134, 0.1386, 0.347], ["O", 0.4772, 0.8111, 0.2534], ["O", 0.039, 0.9744, 0.2479], ["O", 0.548, 0.2448, 0.5897], ["O", 0.9734, 0.6715, 0.4157], ["Sc", 0.5067, 0.7357, 0.6673], ["Sc", 0.7863, 0.4415, 0.7149], ["O", 0.9993, 0.939, 0.4569], ["O", 0.3708, 0.2205, 0.3968], ["O", 0.7626, 0.0317, 0.4164], ["Sc", 0.2774, 0.4455, 0.6258], ["O", 0.2481, 0.4511, 0.3449], ["O", 0.9982, 0.2336, 0.4928], ["Sc", 0.0979, 0.7446, 0.3424], ["Sc", 0.4932, 0.3778, 0.6532], ["O", 0.0046, 0.2562, 0.3006], ["Ti", 0.1384, 0.4212, 0.5141], ["O", 0.1361, 0.1917, 0.3828], ["Ti", 0.7873, 0.6406, 0.6072], ["O", 0.4523, 0.0215, 0.6929], ["Ti", 0.7046, 0.8665, 0.4557], ["O", 0.7805, 0.544, 0.4862], ["O", 0.2367, 0.8722, 0.4089], ["O", 0.5842, 0.3644, 0.2412], ["O", 0.0831, 0.3791, 0.5874], ["O", 0.1264, 0.7477, 0.6279], ["O", 0.2889, 0.6233, 0.6651], ["O", 0.6894, 0.0651, 0.7693], ["O", 0.8557, 0.7689, 0.5477], ["Sc", 0.7747, 0.1381, 0.4971], ["O", 0.7453, 0.8225, 0.224], ["Ti", 0.5486, 0.3047, 0.4216], ["O", 0.1432, 0.9767, 0.3397], ["Ti", 0.2288, 0.0077, 0.2734], ["Ti", 0.4675, 0.7747, 0.5399], ["Ti", 0.2943, 0.9519, 0.7377], ["O", 0.3323, 0.5698, 0.5495], ["O", 0.0594, 0.5128, 0.4827], ["Sc", 0.2412, 0.8724, 0.5661], ["O", 0.2414, 0.8451, 0.2798], ["Ti", 0.0798, 0.447, 0.339], ["O", 0.4213, 0.0971, 0.2751], ["Ti", 0.456, 0.9453, 0.2928], ["Sc", 0.8705, 0.4597, 0.4348], ["O", 0.6562, 0.9528, 0.6633], ["Ti", 0.1573, 0.7058, 0.4536], ["Ti", 0.3603, 0.1816, 0.5452], ["O", 0.9249, 0.1195, 0.6763], ["O", 0.0166, 0.0662, 0.5829], ["O", 0.1719, 0.9981, 0.7156], ["O", 0.7709, 0.1343, 0.5819], ["Ti", 0.7684, 0.9933, 0.7268], ["Ti", 0.3131, 0.371, 0.3933], ["O", 0.2527, 0.2126, 0.2716], ["O", 0.3193, 0.7725, 0.4909], ["O", 0.7758, 0.3187, 0.4994], ["Sc", 0.5829, 0.0828, 0.6259], ["O", 0.2117, 0.1612, 0.4946], ["O", 0.6455, 0.7734, 0.73], ["Ti", 0.8668, 0.8544, 0.2785], ["O", 0.9136, 0.3408, 0.3796], ["O", 0.5825, 0.9485, 0.4921], ["O", 0.6569, 0.7105, 0.3165], ["Sc", 0.7994, 0.9546, 0.6022], ["Ti", 0.6493, 0.5857, 0.3748], ["H", 0.568, 0.2711, 0.2513], ["H", 0.8624, 0.616, 0.2839], ["H", 0.7022, 0.1205, 0.2489], ["H", 0.0864, 0.5796, 0.2506], ["H", 0.9703, 0.6922, 0.7777], ["H", 0.6302, 0.054, 0.8536], ["H", 0.7943, 0.3, 0.8093], ["H", 0.5649, 0.1351, 0.8781]]}, "definitions": "The barrier for holes is the channel's valence edge less the insulator's, and that for electrons is the insulator's conduction edge less the channel's. By our own rule, the glass's valence edge passes over one filled level for every 20 anions, which in oxides usually puts it 0.2 to 0.7 eV under the highest, and with nitrogen can put it further. Its conduction edge passes over up to as many empty levels that are spread over fewer than ten atoms.", "run_times": ["r²SCAN and HSE06 on the channel in our DFT code, 2 runs (3 to 12 atoms): 22 to 28 s each on 16 vCPUs (AMD EPYC, Intel Xeon).", "melt, quench and vibrations of the glass with PET-MAD, 6 runs (112 atoms): 1,436 to 2,249 s each on 4 vCPUs (AMD EPYC, Intel Xeon).", "r²SCAN relaxation of the glass in our DFT code, 6 runs (112 atoms): 162 to 376 s each on 16 vCPUs (AMD EPYC, Intel Xeon).", "levels of the glass in our DFT code, once with HSE06 and twice with dielectric-dependent PBE0, 6 runs (112 atoms): 349 to 673 s each on 16 vCPUs (AMD EPYC, Intel Xeon).", "melt and quench of the film with PET-MAD, 16 runs (124 atoms): 1,989 to 2,573 s each on 4 vCPUs (AMD EPYC).", "relaxation of the sheet on the film with PET-MAD and D3, 16 runs (160 atoms): 402 to 742 s each on 4 vCPUs (AMD EPYC).", "r²SCAN+rVV10 relaxation of the stack in our DFT code, 16 runs (160 atoms): 51 to 169 s each on 16 vCPUs (AMD EPYC, Intel Xeon)."]}